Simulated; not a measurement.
{"formula": "Ca3Sc2NpN6", "space_group": "C2/m", "property": "band gap", "method": {"name": "HSE06, without phonons or spin–orbit coupling", "program": "dft", "known_error": "We have no test on such magnets, and in our tests on four magnetic dioxides of actinides HSE06 missed the measured gap by 0.3 eV on average."}, "notes": ["The least direct gap is taken within one spin.", "Spin–orbit coupling, which is left out, splits a partly filled f shell, and may change this gap markedly.", "Coordinates of k are in the reciprocal axes of the conventional cell.", "The remaining notes are on the crystal's structure and ground state.", "A partly filled 5f shell has several states in r²SCAN, and a calculation can end in one that is up to 0.1 eV per atom above the lowest, with another gap and another ranking of the magnetic orders.", "The ground state's moments on neptunium are the spins alone, without the orbital moments that spin–orbit coupling brings. The real moments on neptunium, and their order, may be quite different, or they may vanish.", "r²SCAN puts the filled 5f levels of neptunium too high and the empty ones too low, so the real gap may be much wider than r²SCAN's.", "r²SCAN can choose the wrong magnetic order, or give one to a crystal that really has none."], "caution": "The crystal's structure or ground state is in some doubt; see the notes after the results.", "structure": {"cell": {"a": 5.757, "b": 9.98, "c": 5.899, "beta": 108.92}, "sites": [["Ca", "2a", 0, 0, 0], ["Ca", "4g", 0, 0.33, 0], ["Sc", "4h", 0, 0.1664, 0.5], ["Np", "2d", 0, 0.5, 0.5], ["N", "4i", 0.2512, 0, 0.711], ["N", "8j", 0.2319, 0.3394, 0.714]], "relaxed_in": "r²SCAN", "starting_structure": "a calculated one from the Alexandria database"}, "values": {"band_gap_eV": 2.74, "gap_type": "between opposite spins", "valence_top_at": "zone-boundary point k = (0.5, 0.5, −0.5)", "conduction_bottom_at": "zone-boundary point k = (0, 1, 0)", "least_direct_gap_eV": 2.8, "least_direct_gap_at": "zone-boundary point k = (0.5, 0.5, −0.5)", "band_gap_with_spin_orbit_eV": null}, "ground_state": {"method": "r²SCAN", "program": "dft", "energy_above_hull_meV_per_atom": 3, "band_gap_eV": 1.65, "band_gap_with_spin_orbit_eV": 1.5, "magnetic_order": "ferromagnetic", "kind_of_order_is_decided_in_this_method": false}, "notes_on_the_results": {"notes": ["The valence top is in the minority spin, and the conduction bottom in the other.", "HSE06 with spin–orbit coupling isn't set up here for magnets. The change that the coupling makes in r²SCAN would leave a gap of 2.60 eV, but what it does to this partly filled shell there needn't hold in HSE06.", "The remaining notes are on the crystal's structure and ground state.", "The magnetic order is undecided, since the lowest states are too close to rank with confidence."]}, "run_times": {"this_property": ["HSE06 single point with band energies, 2 runs (12 atoms, 45 k-points, bands at 9 k-points, spin-polarised): 1.8 to 2.1 min each on 16 vCPUs (AMD EPYC).", "PBEsol+U single point, 2 runs (12 atoms, 3×3×3 k-mesh, spin-polarised): 4 to 5 s each on 4 vCPUs (AMD EPYC).", "PBEsol+U search for the lowest filling of the orbitals (12 atoms, 3×3×3 k-mesh, spin-polarised, light settings): 51 s on 4 vCPUs (AMD EPYC).", "Together these used 66 vCPU-minutes."]}}